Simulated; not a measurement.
{"formula": "Sc3RuC4", "space_group": "Immm", "property": "relaxed structure and formation energy", "method": {"name": "r²SCAN", "program": "dft", "known_error": "On alloys and other crystals with few anions or none in our tests, it missed measured formation enthalpies by 0.05 eV per atom and volumes by 1.5% on average. Its competing phases and elements may have used any of our builds. Put on one zero, their energies agreed within 0.13 meV per atom in nine of ten, but about one magnetic run in fifty ended in another state."}, "notes": ["A learned potential took the relaxation's first steps, and DFT finished it. No distortion of lower symmetry was looked for, except any that an order of spins or orbitals brings, so the crystal may be unstable against one.", "The hull is built from a list of measured and predicted phases of these elements, in the same method. Most of those were relaxed by a learned potential and then loosely by DFT, which in a few left the potential's cell as it was.", "In our tests the cohesive energies of 22 transition metals missed by 0.4 eV per atom on average, and a compound carries its elements' errors in proportion.", "The states at the Fermi level are averaged over about 0.1 eV.", "A label such as Sc1 counts that element's sites, in the structure's order.", "The formation energy is relative to hcp Sc (ferromagnetic in r²SCAN, unlike the real metal; the moments lower that metal by about 40 meV per Sc atom), hcp Ru and graphite."], "structure": {"cell": {"a": 3.311, "b": 4.495, "c": 12.366}, "sites": [["Sc", "2a", 0, 0, 0], ["Sc", "4j", 0.5, 0, 0.3105], ["Ru", "2c", 0.5, 0.5, 0], ["C", "8l", 0, 0.3416, 0.3705]], "relaxed_in": "r²SCAN", "before_relaxation": {"source": "a measured one from the Crystallography Open Database", "space_group": "Immm", "cell": {"a": 3.311, "b": 4.489, "c": 12.385}, "sites": [["Sc", "2a", 0, 0, 0], ["Sc", "4j", 0.5, 0, 0.31], ["Ru", "2c", 0.5, 0.5, 0], ["C", "8l", 0, 0.341, 0.3708]]}}, "values": {"formation_energy_eV_per_atom": -0.587, "energy_above_hull_meV_per_atom": 0, "cohesive_energy_eV_per_atom": 6.69, "band_gap_eV": 0.0, "states_at_fermi_level_per_eV_per_atom": 0.32, "unenhanced_sommerfeld_coefficient_mJ_per_K2_per_mol_of_atoms": 0.76, "density_g_per_cm3": 5.12, "volume_Å3_per_atom": 11.5, "magnetic_order": "none", "dimensions_of_bonding": 3, "is_polar": false, "nearest_neighbours_Å": {"C–C": 1.42, "Ru–C": 2.22, "Sc–C": 2.35}, "neighbours": {"Sc1": "8 C at 2.41 Å, 4 Ru at 2.79 Å and 6 Sc (4 at 3.25 and 2 at 3.31 Å)", "Sc2": "6 C (2 at 2.35 and 4 at 2.38 Å), 2 Ru at 2.87 Å and 8 Sc (4 at 3.17, 2 at 3.25 and 2 at 3.31 Å)", "Ru": "4 C at 2.22 Å and 8 Sc (4 at 2.79 and 4 at 2.87 Å)", "C": "1 C at 1.42 Å, 1 Ru at 2.22 Å and 5 Sc (1 at 2.35, 2 at 2.38 and 2 at 2.41 Å)"}, "shortest_distances_of_other_pairs_Å": {"Ru–Ru": 3.31}, "lowest_mixture_of_other_formulas": [{"formula": "Sc3C4", "space_group": "P4/mnc", "share_of_atoms": 0.778, "formation_energy_eV_per_atom": -0.554, "structure_is_from": "the Materials Project"}, {"formula": "ScRu3C", "space_group": "Pm-3m", "share_of_atoms": 0.208, "formation_energy_eV_per_atom": -0.305, "structure_is_from": "the Materials Project"}, {"formula": "C", "share_of_atoms": 0.014}], "energy_above_that_mixture_meV_per_atom": -93}, "measured": ["Measured at an unlisted temperature: a = 3.311 Å, b = 4.489 Å and c = 12.385 Å (Vogt et al., Inorganic Chemistry, 2009; COD 4302610). The relaxed volume is the same. In the measured cell, the relaxed fractional coordinates put every atom within 0.01 Å of its measured place.", "Measured: volume 11.51 Å³/atom (293 K, diffraction)."], "notes_on_the_results": {"notes": ["Through its 8 C, Sc1 shares faces with 2 Sc, edges with 8 Sc and 4 Ru, and corners with 8 Sc. Through its 6 C, Sc2 shares edges with 10 Sc and 2 Ru, and corners with 4 Sc (Sc–C–Sc 151°) and 2 Ru. Through its 4 C, Ru shares edges with 8 Sc, and corners with 4 Sc.", "Another structure of this formula, a measured one (COD 4302613) in space group C2/m, lies 2 meV per atom below the crystal, which counts as a tie, and has nearly the same volume.", "The relaxed crystal is itself among the listed phases, one from the Materials Project, and the Materials Project or the COD lists a sample in its space group.", "No lower state came from starting with parallel or opposed spins. The first, coarse run had moments, which died in the relaxation."]}, "run_times": {"relaxation_and_ground_state": ["r²SCAN single point, 5 runs (8 atoms): from 4 s (480 k-points, light settings) to 16 s (384 k-points, spin-polarised, light settings) on 4 vCPUs, summing to 48 s.", "r²SCAN single point, 6 runs: from 5 s (8 atoms, 384 k-points, spin-polarised, light settings) to 14 s (16 atoms, 240 k-points, spin-polarised, light settings) on 16 vCPUs (AMD EPYC), summing to 63 s.", "r²SCAN relaxation (8 atoms, 405 k-points, spin-polarised, 5 steps): 10 s on 16 vCPUs (AMD EPYC).", "r²SCAN relaxation (8 atoms, 405 k-points, spin-polarised, 5 steps): 12 s on 4 vCPUs (AMD EPYC 9R45).", "r²SCAN single point with band energies (8 atoms, 480 k-points, bands at 408 k-points): 15 s on 4 vCPUs (AMD EPYC 9R14).", "Together these used 24 vCPU-minutes."]}}